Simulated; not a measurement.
{"formula": "LiSmO2", "space_group": "P2_1/c", "property": "quasiparticle band gap", "method": {"name": "G₀W₀ from r²SCAN, without phonons or spin–orbit coupling", "program": "our DFT code", "known_error": "In our tests on five crystals with 4f electrons in the core, to which it gave 4 to 7 eV, G₀W₀ from r²SCAN lay 0.4 to 2.2 eV above the measured gap, mostly an edge of absorption, which real 4f levels can lower."}, "notes": ["The 4f electrons of Sm are held in the core, so this is the gap between the other bands, and any 4f level inside it is missed. There is no harder PAW file with that core, so every run has the usual one for Sm.", "Excitons absorb light below this gap: by some tens of meV in a covalent semiconductor, by up to several tenths of an eV in an oxide, and by 1 to 4 eV where molecular ions or separate groups, such as NO₂⁻ or VO₄³⁻, hold them.", "Our DFT code gives the quasiparticle levels, and our own scripts extrapolate them in plane waves and k-points and interpolate them onto a denser mesh of k-points.", "Coordinates of k are in the reciprocal axes of the conventional cell.", "The remaining notes are on the crystal's structure and ground state.", "Sm is calculated as trivalent, with its 4f electrons held in the core, so their moment and levels are left out. Its PAW file is pslibrary's, regenerated with an added f projector that was set by agreement with VASP.", "Sm's empty 4f level may really lie below the conduction band, and narrow the gap."], "caution": "The crystal's structure or ground state is in some doubt; see the notes after the results.", "structure": {"cell": {"a": 5.686, "b": 5.995, "c": 5.675, "beta": 102.68}, "sites": [["Li", "4e", 0.1629, 0.1394, 0.1775], ["Sm", "4e", 0.2985, 0.5699, 0.1959], ["O", "4e", 0.072, 0.6331, 0.7956], ["O", "4e", 0.4143, 0.2387, 0.9835]], "relaxed_in": "r²SCAN", "starting_structure": "a calculated one from the Materials Project"}, "values": {"band_gap_eV": 5.98, "gap_type": "indirect", "valence_top_at": "Γ", "conduction_bottom_at": "zone-boundary point k = (0.5, 0, 0)", "least_direct_gap_eV": 6.31, "least_direct_gap_at": "zone-boundary point k = (0.5, 0, 0)", "numerical_error_eV": 0.1, "quasiparticle_weight_at_valence_top": 0.77, "quasiparticle_weight_at_conduction_bottom": 0.84, "gap_between_the_same_states_in_r²SCAN_eV": 4.2, "gap_between_the_same_states_with_bare_exchange_eV": 13.7}, "ground_state": {"method": "r²SCAN", "program": "our DFT code", "energy_above_hull_meV_per_atom": 0, "band_gap_eV": 4.2, "magnetic_order_without_4f_moments": "none"}, "notes_on_the_results": {"notes": ["On 32 k-points, with the screening and the empty bands cut off at 100 eV, G₀W₀'s gap is an unconverged 5.49 eV. Extrapolating the mesh, from 16 and 32 points, changes that by −0.01 eV. Extrapolating the basis, by runs with harder PAW files and cutoffs of up to 260 eV on a coarser mesh, and by a remainder that is fitted to higher cutoffs in small cells, changes it by +0.51 eV. The numerical error is about ±0.10 eV, mostly from the basis.", "The remaining notes are on the crystal's structure and ground state.", "Only estimates put some other structures of this formula higher, so one may still be lower. They rest partly on a stored DFT result in VASP's r²SCAN, shifted by a fit to the scale of our DFT code's r²SCAN, and partly on a structure that a learned potential relaxed, and DFT didn't."]}, "run_times": {"this_property": ["Our DFT code, G₀W₀@r²SCAN quasiparticle energies with their ground state, 4 runs (16 atoms): from 16 s (4 k-points, 481 bands, 100 eV screening cutoff) to 60 s (16 k-points, 481 bands, 100 eV screening cutoff) on 4 vCPUs, summing to 2.2 min.", "Our DFT code, G₀W₀@r²SCAN quasiparticle energies with their ground state, 2 runs (16 atoms): 54 s (32 k-points, 481 bands, 100 eV screening cutoff) and 56 s (4 k-points, 1,849 bands, 260 eV screening cutoff) on 16 vCPUs (Intel Xeon).", "Our DFT code, r²SCAN single point with band energies (16 atoms, 48 k-points, bands at 8 k-points): 6 s on 4 vCPUs (AMD EPYC).", "Together these used 39 vCPU-minutes."]}}